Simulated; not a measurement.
{"material": "ZrO2 with Ce on 6.25% of the cation sites, as a (001) film at -2% biaxial strain", "wanted": "its permittivity, stiffness and piezoelectric constants", "series": ["Fluorite oxides with 2 Ce on cation sites, in a cell of 32 formula units, as a (001) film at -2% strain: the host changes", "ZrO2 with 2 X on cation sites, in a cell of 32 formula units, as a (001) film at -2% strain: the element X changes", "ZrO2 with 2 Ce on cation sites, in a cell of 32 formula units, as a (001) film: the strain changes", "ZrO2 with n Ce on cation sites, in a cell of 32 formula units, as a (001) film at -2% strain: the number n changes"], "method": "Plane-wave PAW DFT in our DFT code, at 0 K, in a neutral periodic cell of 32 formula units, Zr30Ce2O64, with a smooth cutoff centred at 570 eV (510 in HSE06). Structures were searched with the learned potential PET-MAD, and relaxed on the forces of r²SCAN+rVV10. The cations are in one fixed quasi-random arrangement. The search for the tetragonal phase leans against forms in which Hf and Zr lose their eighth bond, so such a form can lie lower. The film is a bulk cell with no surfaces, whose plane is held at this strain from the same composition's stress-free polar phase (positive is tensile). It can stretch and shear out of that plane. The other phases are clamped to that plane, each in the lowest of the orientations that fit it best. One that wasn't found may last in an orientation that fits less well. Values in r²SCAN, PBEsol and LDA are each relaxed again in that functional, on its own lattice. Gaps are between the last filled and the first empty level on four k-points that include Γ, after a search for lower electronic states, and HSE06's are on the r²SCAN+rVV10 structures. Optical permittivities and Born charges are by perturbation theory, on k-points that our DFT code refines. The ions' harmonic response, the stiffness and the Berry phases are by finite differences on the k-point (¼, ¼, ¼).", "definitions": "Permittivities are relative and at fixed strain, stiffnesses are at fixed field, and piezoelectric constants are the proper ones. All are those of one domain, with no part from moving walls, hopping defects or a change of phase. Axes 1, 2 and 3 are x, y and z, which lie along or near each cell's a, b and c. In the polar phase a is the long axis, and c points along the polarisation as counted from the fluorite structure. The tetragonal phase has a cell like the fluorite's, and its fourfold axis is that of its largest shift, which is usually a. d33f is along the normal of the film, with the plane across it clamped. A mean is a third of the trace. Stiffnesses are the slopes of the stress in the strained state, and C13 is that of σ3. The effective polar frequency is that at which one vibration with all the Born charges' strength would give the ions' part of the permittivity. The shifts are means along axis 3, for a field or a strain along it, and linearity is tested only there. Coordinations are Hoppe's effective ones.", "known_errors": ["Mean errors of r²SCAN+rVV10 against measurements at room temperature, with marks that were set beforehand: monoclinic and polar fluorites' static permittivity, 17% on 4 values (mark 25%); bulk yttria-stabilised zirconia's static permittivity, 21% on 4 values (mark 20%) and 44% on 1 change with doping, which misses; doped tetragonal and cubic films' static permittivity, 41% on 6 values (mark 25%), which misses; yttria-stabilised zirconia's optical permittivity, 9% on 1 value (mark 10%).", "For HfO2 and its alloys alone, the sizes were off by these amounts: static permittivity −31 to +145% (8 values).", "For ZrO2 and its alloys alone, the sizes were off by these amounts: static permittivity −11 to +27% (6 values); optical permittivity +9% (1 value).", "Laboratories differ by up to about half on these permittivities. Stiffnesses, piezoelectric constants, strained films and uncompensated vacancies weren't checked against measurements.", "Against denser k-meshes, in one or two doped cells, the semilocal permittivities, stiffnesses and e33 moved by 0.2% at most, and the shears' e by under 2%, but the one k-point splits tetragonal HfO2's two equal principal values by up to 6%.", "In 16 polar cells VASP, along our DFT code's patterns of shifts, differed on average by 2.9% in the ions' part of ε33, 3.7% in e33 and 0.6% in C33.", "In 3 doped hafnias, the standard deviation between two or three quasi-random arrangements was 0 to 2% in the monoclinic phase's mean static permittivity, 1 to 5% in the polar one's, 18 to 39% in the tetragonal one's and 7 to 43% in e33.", "In 5 doped zirconias, the standard deviation between two or three quasi-random arrangements was 0 to 1% in the monoclinic phase's mean static permittivity, 1 to 10% in the polar one's, 2 to 7% in the tetragonal one's and 3 to 32% in e33."], "phases": {"polar orthorhombic (Pca2₁)": {"mean_static_permittivity": {"r²SCAN+rVV10": 24.7, "r²SCAN": 25.4, "PBEsol": 26.1, "LDA": 24.8}, "static_permittivity_normal_to_the_film": {"r²SCAN+rVV10": 28.0, "r²SCAN": 28.6, "PBEsol": 28.9, "LDA": 27.6}, "static_permittivity_11_22_33": {"r²SCAN+rVV10": [21.0, 25.3, 28.0], "r²SCAN": [21.5, 26.0, 28.6], "PBEsol": [22.2, 27.2, 28.9], "LDA": [21.0, 25.7, 27.6]}, "mean_optical_permittivity": {"r²SCAN+rVV10": 5.19, "r²SCAN": 5.17, "PBEsol": 5.68, "LDA": 5.66}, "e33_C_per_m2": {"r²SCAN+rVV10": -1.11, "r²SCAN": -0.86, "PBEsol": -1.01, "LDA": -1.32}, "e31_C_per_m2": {"r²SCAN+rVV10": -0.83, "r²SCAN": -0.95, "PBEsol": -0.71, "LDA": -0.5}, "e32_C_per_m2": {"r²SCAN+rVV10": -1.99, "r²SCAN": -1.92, "PBEsol": -1.87, "LDA": -1.87}, "e15_C_per_m2": {"r²SCAN+rVV10": -0.02, "r²SCAN": -0.05, "PBEsol": -0.01, "LDA": 0.05}, "e24_C_per_m2": {"r²SCAN+rVV10": 0.86, "r²SCAN": 0.86, "PBEsol": 0.91, "LDA": 0.93}, "d33f_pm_per_V": {"r²SCAN+rVV10": -2.81, "r²SCAN": -2.15, "PBEsol": -2.62, "LDA": -3.27}, "C11_C22_C33_GPa": {"r²SCAN+rVV10": [430, 387, 400], "r²SCAN": [418, 389, 404], "PBEsol": [416, 377, 392], "LDA": [443, 394, 408]}, "C23_C13_C12_GPa": {"r²SCAN+rVV10": [148, 139, 195], "r²SCAN": [149, 134, 187], "PBEsol": [147, 140, 191], "LDA": [155, 156, 209]}, "C44_C55_C66_GPa": {"r²SCAN+rVV10": [88, 95, 138], "r²SCAN": [87, 91, 134], "PBEsol": [82, 89, 131], "LDA": [86, 95, 139]}, "gap_eV": {"r²SCAN+rVV10": 2.47, "r²SCAN": 2.42, "PBEsol": 2.17, "LDA": 2.23, "HSE06": 4.11}, "lattice_constants_A": {"r²SCAN+rVV10": [5.183, 4.986, 5.182], "r²SCAN": [5.199, 4.997, 5.194], "PBEsol": [5.168, 4.976, 5.172], "LDA": [5.124, 4.942, 5.136]}, "what_explains_them_in_r²SCAN+rVV10": {"angles_deg": [89.6, 90.0, 90.0], "volume_per_cation_site_A3": 33.48, "density_g_per_cm3": 6.264, "by_element": {"Ce": {"coordination": 6.7, "bond_A": 2.249, "bader_charge_e": 2.41, "mean_born_charge_e": 5.56, "shift_against_O_pm_per_MV_per_cm": 1.24, "shift_against_O_pm_per_percent_of_strain": -1.51}, "Zr": {"coordination": 6.8, "bond_A": 2.133, "bader_charge_e": 2.69, "mean_born_charge_e": 5.41, "shift_against_O_pm_per_MV_per_cm": 0.9, "shift_against_O_pm_per_percent_of_strain": -0.91}, "O": {"coordination": 3.4, "bond_A": 2.136, "bader_charge_e": -1.33, "mean_born_charge_e": -2.71}}, "mean_stress_in_the_plane_GPa": -9.5, "anions'_mean_polar_shift_A": 0.294, "effective_polar_frequency_per_cm": 314, "ions'_part_of_the_permittivity_33": {"linear": 22.8, "between fields of ±1 MV/cm": 22.8}, "with_the_ions_clamped": {"e33_C_per_m2": 0.7, "C33_GPa": 433}, "ions'_part_of_e33_C_per_m2": {"linear": -1.81, "between strains of ±0.5%": -1.81}}}, "tetragonal (P4₂/nmc)": {"orientation": "It has its fourfold axis in the film's plane.", "mean_static_permittivity": {"r²SCAN+rVV10": 37.7, "r²SCAN": 41.6, "PBEsol": 40.0, "LDA": 34.4}, "static_permittivity_normal_to_the_film": {"r²SCAN+rVV10": 49.2, "r²SCAN": 56.3, "PBEsol": 51.5, "LDA": 41.3}, "static_permittivity's_principal_values": {"r²SCAN+rVV10": [19.7, 44.1, 49.2], "r²SCAN": [19.6, 49.0, 56.3], "PBEsol": [21.4, 47.1, 51.5], "LDA": [22.0, 39.8, 41.3]}, "mean_optical_permittivity": {"r²SCAN+rVV10": 5.25, "r²SCAN": 5.23, "PBEsol": 5.76, "LDA": 5.76}, "gap_eV": {"r²SCAN+rVV10": 2.83, "r²SCAN": 2.79, "PBEsol": 2.52, "LDA": 2.57, "HSE06": 4.35}, "lattice_constants_A": {"r²SCAN+rVV10": [5.183, 4.986, 5.145], "r²SCAN": [5.199, 4.997, 5.157], "PBEsol": [5.168, 4.976, 5.129], "LDA": [5.124, 4.942, 5.087]}, "share_of_Hf_and_Zr_with_eight_bonds_of_those_that_vacancies_allow": {"r²SCAN+rVV10": 1.0, "r²SCAN": 1.0, "PBEsol": 1.0, "LDA": 1.0}, "what_explains_them_in_r²SCAN+rVV10": {"volume_per_cation_site_A3": 33.24, "density_g_per_cm3": 6.309, "by_element": {"Ce": {"coordination": 7.7, "bond_A": 2.282, "bader_charge_e": 2.41, "mean_born_charge_e": 5.42, "shift_against_O_pm_per_MV_per_cm": 1.1}, "Zr": {"coordination": 6.9, "bond_A": 2.153, "bader_charge_e": 2.7, "mean_born_charge_e": 5.5, "shift_against_O_pm_per_MV_per_cm": 1.66}, "O": {"coordination": 3.5, "bond_A": 2.16, "bader_charge_e": -1.34, "mean_born_charge_e": -2.75}}, "mean_stress_in_the_plane_GPa": -7.2, "anions'_mean_tetragonal_shift_along_a_b_c_A": [0.23, 0.0, 0.05], "effective_polar_frequency_per_cm": 245, "ions'_part_of_the_permittivity_33": {"linear": 43.8, "between fields of ±1 MV/cm": 43.8}}}, "monoclinic (P2₁/c)": {"orientation": "It has its long axis (when stress-free) along the film's normal and its twofold axis in the film's plane.", "mean_static_permittivity": {"r²SCAN+rVV10": 19.7, "r²SCAN": 20.0, "PBEsol": 20.5, "LDA": 19.4}, "static_permittivity_normal_to_the_film": {"r²SCAN+rVV10": 16.9, "r²SCAN": 17.1, "PBEsol": 17.4, "LDA": 16.6}, "static_permittivity's_principal_values": {"r²SCAN+rVV10": [16.7, 20.6, 21.7], "r²SCAN": [16.8, 21.1, 22.1], "PBEsol": [17.2, 21.4, 22.7], "LDA": [16.4, 20.1, 21.6]}, "mean_optical_permittivity": {"r²SCAN+rVV10": 5.03, "r²SCAN": 4.99, "PBEsol": 5.47, "LDA": 5.47}, "gap_eV": {"r²SCAN+rVV10": 2.69, "r²SCAN": 2.63, "PBEsol": 2.39, "LDA": 2.45, "HSE06": 4.33}, "lattice_constants_A": {"r²SCAN+rVV10": [5.183, 4.986, 5.385], "r²SCAN": [5.199, 4.997, 5.431], "PBEsol": [5.168, 4.976, 5.403], "LDA": [5.124, 4.942, 5.345]}, "what_explains_them_in_r²SCAN+rVV10": {"angles_deg": [97.7, 90.0, 90.0], "volume_per_cation_site_A3": 34.48, "density_g_per_cm3": 6.082, "by_element": {"Ce": {"coordination": 6.6, "bond_A": 2.232, "bader_charge_e": 2.4, "mean_born_charge_e": 5.59, "shift_against_O_pm_per_MV_per_cm": 0.64}, "Zr": {"coordination": 6.6, "bond_A": 2.126, "bader_charge_e": 2.68, "mean_born_charge_e": 5.35, "shift_against_O_pm_per_MV_per_cm": 0.47}, "O": {"coordination": 3.4, "bond_A": 2.13, "bader_charge_e": -1.33, "mean_born_charge_e": -2.68}}, "mean_stress_in_the_plane_GPa": -9.5, "effective_polar_frequency_per_cm": 359, "ions'_part_of_the_permittivity_33": {"linear": 12.1, "between fields of ±1 MV/cm": 12.2}}}}, "changes": {"from": "ZrO2 with Ce on 6.25% of the cation sites, as a (001) film at 0% biaxial strain", "the polar phase's static permittivity normal to the film": {"r²SCAN+rVV10": -0.8, "r²SCAN": -1.1, "PBEsol": -0.8, "LDA": -0.2, "methods_agree_on_the_sign": "too close to tell"}, "the polar phase's e33, in C/m²": {"r²SCAN+rVV10": 0.66, "r²SCAN": 0.7, "PBEsol": 0.64, "LDA": 0.57, "methods_agree_on_the_sign": "yes"}, "the polar phase's d33 with its plane clamped, in pm/V": {"r²SCAN+rVV10": 2.03, "r²SCAN": 2.05, "PBEsol": 2.02, "LDA": 1.89, "methods_agree_on_the_sign": "yes"}, "the tetragonal phase's static permittivity normal to the film, with its fourfold axis in the film's plane": {"r²SCAN+rVV10": -18.1, "r²SCAN": -23.6, "PBEsol": -21.5, "LDA": -13.8, "methods_agree_on_the_sign": "yes"}, "the monoclinic phase's static permittivity normal to the film, with its long axis (when stress-free) along the film's normal and its twofold axis in the film's plane": {"r²SCAN+rVV10": -0.5, "r²SCAN": -0.6, "PBEsol": -0.6, "LDA": -0.3, "methods_agree_on_the_sign": "yes"}}, "r²SCAN+rVV10_structure_of_the_polar_phase": {"cell_A": [[10.366, 0.0, 0.0], [0.0, 9.972, 0.0], [-0.003, 0.064, 10.364]], "fractional_positions": {"Ce": "0.9895 0.9993 0.9930; 0.7596 0.4971 0.7439", "Zr": "0.9846 0.9894 0.5006; 0.0174 0.7574 0.7482; 0.0167 0.7586 0.2490; 0.9845 0.4891 0.0022; 0.9870 0.4892 0.4960; 0.0170 0.2618 0.7486; 0.0160 0.2611 0.2540; 0.7617 0.9892 0.7460; 0.7670 0.9893 0.2519; 0.7337 0.7622 0.0049; 0.7334 0.7608 0.4977; 0.7660 0.4911 0.2499; 0.7323 0.2614 0.0011; 0.7337 0.2545 0.4965; 0.4832 0.9917 0.0022; 0.4827 0.9888 0.5004; 0.5138 0.7611 0.7537; 0.5152 0.7594 0.2502; 0.4849 0.4913 0.0016; 0.4844 0.4888 0.5003; 0.5141 0.2548 0.7506; 0.5159 0.2584 0.2504; 0.2652 0.9894 0.7504; 0.2657 0.9905 0.2514; 0.2360 0.7555 0.0007; 0.2337 0.7578 0.5002; 0.2671 0.4897 0.7502; 0.2672 0.4909 0.2524; 0.2359 0.2633 0.0031; 0.2351 0.2572 0.5004", "O": "0.8655 0.8519 0.8710; 0.8802 0.8489 0.6233; 0.8701 0.8520 0.3750; 0.8776 0.8500 0.1288; 0.9391 0.5888 0.8208; 0.8202 0.5876 0.5495; 0.9386 0.5843 0.3105; 0.8139 0.5865 0.0644; 0.8746 0.3448 0.8786; 0.8833 0.3495 0.6192; 0.8682 0.3531 0.3740; 0.8810 0.3544 0.1269; 0.9312 0.0858 0.7951; 0.8112 0.0809 0.5584; 0.9356 0.0875 0.3171; 0.8110 0.0921 0.0728; 0.6165 0.9002 0.8764; 0.6286 0.8915 0.6245; 0.6179 0.8947 0.3759; 0.6303 0.8983 0.1269; 0.6803 0.6699 0.8289; 0.5743 0.6506 0.5806; 0.6850 0.6623 0.3171; 0.5651 0.6615 0.0715; 0.6117 0.3890 0.8781; 0.6267 0.3848 0.6186; 0.6185 0.3952 0.3732; 0.6315 0.3967 0.1253; 0.6843 0.1602 0.8178; 0.5655 0.1544 0.5703; 0.6836 0.1603 0.3172; 0.5628 0.1624 0.0687; 0.3686 0.8533 0.8756; 0.3808 0.8514 0.6248; 0.3678 0.8527 0.3749; 0.3831 0.8540 0.1249; 0.4360 0.5873 0.8204; 0.3183 0.5879 0.5681; 0.4356 0.5889 0.3210; 0.3169 0.5878 0.0709; 0.3669 0.3525 0.8743; 0.3814 0.3517 0.6246; 0.3692 0.3527 0.3750; 0.3823 0.3544 0.1257; 0.4306 0.0877 0.8196; 0.3153 0.0874 0.5714; 0.4345 0.0878 0.3199; 0.3133 0.0888 0.0698; 0.1236 0.8869 0.8690; 0.1315 0.8949 0.6233; 0.1182 0.8949 0.3751; 0.1382 0.8891 0.1280; 0.1872 0.6581 0.8173; 0.0672 0.6583 0.5694; 0.1849 0.6593 0.3208; 0.0651 0.6621 0.0658; 0.1206 0.3957 0.8757; 0.1330 0.3940 0.6253; 0.1209 0.3948 0.3757; 0.1327 0.4009 0.1271; 0.1757 0.1523 0.8301; 0.0662 0.1606 0.5666; 0.1853 0.1603 0.3209; 0.0684 0.1722 0.0781"}}, "run_times": ["one phase's search with PET-MAD, and its r²SCAN+rVV10 relaxations in our DFT code, 6 runs (96 atoms): 202 to 366 s each on 4 vCPUs (AMD EPYC).", "one phase's r²SCAN+rVV10 relaxations in our DFT code as a clamped film, with starts and steps from PET-MAD, 3 runs (96 atoms): 206 to 344 s each on 8 vCPUs (AMD EPYC, Intel Xeon).", "r²SCAN+rVV10 relaxations and responses to fields and strains, for 3 phases, in our DFT code (96 atoms): 2,530 s on 16 vCPUs (AMD EPYC).", "the phases relaxed again in r²SCAN, in our DFT code, with steps from PET-MAD (96 atoms): 153 s on 8 vCPUs (AMD EPYC).", "r²SCAN relaxations and responses to fields and strains, for 3 phases, in our DFT code (96 atoms): 1,464 s on 16 vCPUs (AMD EPYC).", "the phases relaxed again in PBEsol, in our DFT code, with steps from PET-MAD (96 atoms): 235 s on 8 vCPUs (AMD EPYC).", "PBEsol relaxations and responses to fields and strains, for 3 phases, in our DFT code (96 atoms): 1,386 s on 16 vCPUs (Intel Xeon).", "the phases relaxed again in LDA, in our DFT code, with steps from PET-MAD (96 atoms): 226 s on 8 vCPUs (Intel Xeon).", "LDA relaxations and responses to fields and strains, for 3 phases, in our DFT code (96 atoms): 1,879 s on 16 vCPUs (AMD EPYC 9755).", "HSE06 single points in our DFT code, with a search for lower electronic states (96 atoms): 33 s on one H100."]}